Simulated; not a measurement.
{"formula": "MnNi3", "space_group": "Pm-3m", "property": "phonon-limited electrical resistivity", "method": {"name": "Harmonic phonons and their coupling to each spin's electrons by linear response in PBEsol, without spin–orbit coupling, and then the Boltzmann equation with the spins held in the ground state's order, whose result our own script scales to the converged plasma energies", "program": "dft", "known_error": "It leaves out magnons and disorder of the spins, and in our tests it gave 0.24 to 0.79 times the measured resistivities of seven magnets that are ordered at 300 K, and Fe's current a polarisation of 21%, against 77% measured in a film (arXiv:2412.20531)."}, "notes": ["The mesh of phonons stands for a supercell 12 Å wide.", "The current is shared between the spins by Ziman's formula, as if only phonons scattered, and no collision flipped a spin.", "Magnons and disorder of the spins are left out. They add to the resistivity and mix the two spins' currents, the more so the nearer the ordering temperature is, which isn't calculated here.", "A magnet's phonons are interpolated plainly, with no correction from the mesh for the Fermi surface, which can put λ a fifth or more off.", "These numbers are for spins that are held in order, which can itself make directions differ. If the real crystal orders only below 300 K, or not at all, then at 300 K its current isn't polarised, and any disordered moments may scatter more than the phonons do.", "It's in PBEsol since the DFT code's linear response in r²SCAN doesn't take magnets.", "The remaining notes are on the crystal's structure and ground state.", "r²SCAN can give a metal moments that are too large, or that the real one lacks, and can choose the wrong order."], "caution": "Some of these results are doubtful; see the notes after them.", "values": {"resistivity_300K_microohm_cm": 5.8, "current_weighted_mean_free_path_300K_nm": 20, "currents_spin_polarisation_towards_the_majority_percent": 62, "carriers_by_spin": {"majority": {"plasma_energy_eV": 4.4, "states_at_fermi_level_per_eV_per_atom": 0.51, "electron_phonon_coupling_lambda": 0.14, "transport_electron_phonon_coupling": 0.14}, "minority": {"plasma_energy_eV": 2.8, "states_at_fermi_level_per_eV_per_atom": 0.45, "electron_phonon_coupling_lambda": 0.2, "transport_electron_phonon_coupling": 0.23}}}, "measured": ["Measured: resistivity 30 μΩ cm (ordered fcc, atomically ordered, before neutron irradiation)."], "structure": {"cell": {"a": 3.549}, "sites": [["Mn", "1a", 0, 0, 0], ["Ni", "3c", 0, 0.5, 0.5]], "relaxed_in": "r²SCAN", "starting_structure": "a measured one from the Crystallography Open Database"}, "ground_state": {"method": "r²SCAN", "program": "dft", "energy_above_hull_meV_per_atom": 0, "magnetic_order": "ferromagnetic"}, "notes_on_the_results": {"notes": ["The values aren't for the structure given, but for the one to which it relaxes again in PBEsol, where its volume is 3.7% smaller. The moments within its atoms' spheres are 20% smaller than the ground state's, and its net moment is 4.59 μB per formula unit, against the ground state's 5.56.", "Any mean free path isn't scaled to the converged plasma energies, and its convergence wasn't checked. With an eighth of the points on the mesh for the Fermi surface, the resistivity differs by 2%. For any spin that carries much of the current, the full mesh's density of states is within 3% of the converged one. The phonons' own mesh wasn't refined."]}, "run_times": {"this_property": ["PBEsol single point (4 atoms, 256 k-points, spin-polarised): 4 s on 4 vCPUs (AMD EPYC).", "PBEsol relaxation, 2 runs (4 atoms, spin-polarised): 6 s (864 k-points, 6 steps) and 17 s (5,324 k-points, 4 steps) on 4 vCPUs (AMD EPYC).", "PBEsol DFPT electron–phonon coupling with its ground state and Boltzmann resistivity (4 atoms, 864 k-points, 32-point q-mesh, 16,384-point fine k- and q-mesh, spin-polarised): 6.5 min on 16 vCPUs (AMD EPYC).", "Together these used 1.8 vCPU-hours."]}}